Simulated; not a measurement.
{"material": "AuZn", "space_group": "Pm-3m (221)", "method": "Plane-wave PAW DFT in our DFT code, on a perfect, fully ordered crystal, which may really be disordered, or stable only at another pressure or temperature. The main method, r²SCAN, relaxed it at 0 K within its space group, and searched its primitive cell for a lower electronic or magnetic state. Its Fermi surface is in r²SCAN, PBEsol, LAK (the meta-GGA of Lebeda, Aschebrock and Kümmel), HSE06 and r²SCAN with spin–orbit coupling, all from that structure and any moments, with no further search. Spin–orbit coupling is left out unless it's named. The interpolated bands were cut into sheets at a row of energies, for a thermal mean at 295 K, and Chambers's formula was summed over the electrons' semiclassical orbits on them, without magnetic breakdown. Except in any section on phonons, the scattering isn't calculated. Every state is assumed to have either the same mean free path λ or the same relaxation time, whose size then cancels from the weak-field Hall coefficient.", "definitions": "The Hall tensor R is that of E = (R B) × J, and is negative for electrons. Its mean is a third of its trace. The Hall density is 1/|eR|, from that mean, and counts the carriers only for a single round pocket. ρλ is the resistivity times an equal path, and its mean is that of the mean conductivity. The Hall mobility is the size of the mean R over the mean resistivity, so in an anisotropic metal it mixes directions. It's left out where the anisotropy is extreme, or puts it above the mobility for every choice of axes. The ballistic conductance is per area of the named plane. x lies along a, y in the plane of a and b, and z at right angles to both.", "tests": "Our tests, as shares of a Hall tensor's largest component (or of 0.5e-10 m³/C, if that is more), for assumed scattering: in the main method, finer meshes and sheets moved about 4,000 metals' tensors at 0 K by a median 0.3%, about one in 100 by over 10%, and the worst by 56%. Our own sum over the triangles stands in for the orbits where the usual sheets failed, where ρλ differs over tenfold between directions, or where the tensors at 0 and 295 K lie very far apart. In PBEsol, VASP with BoltzTraP2 repeated 131 cells of up to 8 atoms within a median 2.5% for equal paths and 5% for equal times, though a tenth were over about 20% off, and the worst 73%. The finer settings moved the mean transverse magnetoresistance at 100 T nm by a median 0.3% of itself and up to 20%, where it's over 0.001%. HSE06's k-mesh is twice as coarse as the others', and neither it nor the phonons' meshes were tested.", "lab_check": "Our Hall coefficients missed their lab check, which was fixed beforehand for equal paths. In 15 nonmagnetic compounds at room temperature, two of them silicides and none an aluminide, the main method's differed from the measured ones by a median 59%, with one sign wrong, and 5 of 14 elements' signs were wrong too. For equal times the compounds' differed by 57%, with no sign wrong. With the phonons' own scattering they differed by 39%, with no sign wrong, in the 14 that gave a value. Most of the measurements are of films or were read off figures, and three doubtful ones were left out. Other studies of three of our worst misses, which we looked for only afterwards, differ from those used by up to tenfold and lie nearer to ours, so these figures may overstate our errors up to twofold.", "series": ["Crystals in Pm-3m with 1 Zn and 1 X in the primitive cell: Hall coefficients", "Crystals in Pm-3m with 1 Au and 1 X in the primitive cell: Hall coefficients"], "doubts": ["Some of these results are doubtful; see the notes after them."], "with_the_phonons'_scattering": {"method": "The linearised Boltzmann equation was solved at 295 K, at each functional's own 0 K lattice and without spin–orbit coupling, with harmonic phonons and their couplings from density-functional perturbation theory. It leaves out thermal expansion, anharmonicity, defects and all other scattering. The mean free path is ρλ over the resistivity, averaged over three axes.", "doubts": ["Some of these results are doubtful; see the notes after them."], "by_method": {"r²SCAN": {"Hall_coefficient_1e-10_m3_C": 0.513, "resistivity_uohm_cm": 10.5, "mean_free_path_nm": 7.88, "Hall_mobility_cm2_V_s": 4.9, "cell_lengths_A": [3.149, 3.149, 3.149]}}, "no_result": {"PBEsol": "Its harmonic phonons have imaginary modes, of up to 1.2i meV, beside which the scattering has no converged value.", "RPBE": "Its harmonic phonons have imaginary modes, of up to 1i meV, beside which the scattering has no converged value."}, "the_resistivity's_lab_check": "This method missed its lab check. At room temperature the main method differed from the measured phonon-limited resistivities of 10 compounds by a factor of 1.6 on average (7 too low). Studies of one compound can differ by 70%. It differed from 16 less certain values, most of which include defects' resistance, by a factor of 1.9 on average (15 too low).", "notes_on_the_results": {"doubts": ["In r²SCAN the program warned that its phonons hadn't converged with their meshes."]}}, "Hall_coefficient_at_295_K_for_assumed_scattering_1e-10_m3_C": {"r²SCAN": {"equal_mean_free_paths": 0.426, "equal_relaxation_times": 0.143}, "PBEsol": {"equal_mean_free_paths": 0.419, "equal_relaxation_times": 0.153}, "LAK": {"equal_mean_free_paths": 0.424, "equal_relaxation_times": 0.131}, "HSE06": {"equal_mean_free_paths": 0.462, "equal_relaxation_times": 0.147}, "r²SCAN with spin–orbit coupling": {"equal_mean_free_paths": 0.394, "equal_relaxation_times": 0.083}}, "its_mean_for_equal_paths": {"sign": "All 5 methods with a value have it positive, though they share that assumption.", "range_across_methods_1e-10_m3_C": 0.068, "as_percent_of_their_mean_size": 16.0}, "from_that_mean": {"r²SCAN": {"sign": "as of holes", "Hall_density_1e22_per_cm3": 14.6, "Hall_density_per_atom": 2.28, "Hall_mobility_for_each_nm_of_path_cm2_V_s": 0.516}, "PBEsol": {"sign": "as of holes", "Hall_density_1e22_per_cm3": 14.9, "Hall_density_per_atom": 2.33, "Hall_mobility_for_each_nm_of_path_cm2_V_s": 0.509}, "LAK": {"sign": "as of holes", "Hall_density_1e22_per_cm3": 14.7, "Hall_density_per_atom": 2.3, "Hall_mobility_for_each_nm_of_path_cm2_V_s": 0.512}, "HSE06": {"sign": "as of holes", "Hall_density_1e22_per_cm3": 13.5, "Hall_density_per_atom": 2.11, "Hall_mobility_for_each_nm_of_path_cm2_V_s": 0.556}, "r²SCAN with spin–orbit coupling": {"sign": "as of holes", "Hall_density_1e22_per_cm3": 15.9, "Hall_density_per_atom": 2.48, "Hall_mobility_for_each_nm_of_path_cm2_V_s": 0.469}}, "by_band_in_r²SCAN_for_equal_paths": {"about": "The bands near the Fermi level, upwards in energy, but for those with next to no part. Two that a screw axis sticks together on a face of the zone count as one.", "bands": [{"percent_of_the_conductivity": 12.4, "part_of_the_mean_Hall_coefficient_1e-10_m3_C": 0.418}, {"percent_of_the_conductivity": 87.6, "part_of_the_mean_Hall_coefficient_1e-10_m3_C": 0.009}]}, "magnetoresistance": {"about": "The rise of the resistivity in a field, in % and to no finer than 0.001, for equal paths. It depends only on the field times the path. A mean is over fields and currents along x, y and z. These values have no lab check.", "transverse_mean": {"r²SCAN": {"100 T nm": 0.39, "1000 T nm": 15.0}, "PBEsol": {"100 T nm": 0.4, "1000 T nm": 16.0}, "LAK": {"100 T nm": 0.38, "1000 T nm": 15.0}, "HSE06": {"100 T nm": 0.39, "1000 T nm": 15.0}, "r²SCAN with spin–orbit coupling": {"100 T nm": 0.33, "1000 T nm": 15.0}}, "longitudinal_mean": {"r²SCAN": {"100 T nm": 0.15, "1000 T nm": 5.8}, "PBEsol": {"100 T nm": 0.15, "1000 T nm": 5.8}, "LAK": {"100 T nm": 0.15, "1000 T nm": 5.9}, "HSE06": {"100 T nm": 0.14, "1000 T nm": 5.9}, "r²SCAN with spin–orbit coupling": {"100 T nm": 0.16, "1000 T nm": 6.6}}}, "Fermi_surface": {"r²SCAN": {"rho_lambda_1e-16_ohm_m2": 8.27, "mean_speed_1e5_m_s": 15.8, "ballistic_conductance_1e15_S_m2": {"(001)": 0.913, "(110)": 0.893, "(111)": 0.93}}, "PBEsol": {"rho_lambda_1e-16_ohm_m2": 8.23, "mean_speed_1e5_m_s": 14.9, "ballistic_conductance_1e15_S_m2": {"(001)": 0.919, "(110)": 0.897, "(111)": 0.933}}, "LAK": {"rho_lambda_1e-16_ohm_m2": 8.29, "mean_speed_1e5_m_s": 16.0, "ballistic_conductance_1e15_S_m2": {"(001)": 0.909, "(110)": 0.891, "(111)": 0.928}}, "HSE06": {"rho_lambda_1e-16_ohm_m2": 8.32, "mean_speed_1e5_m_s": 17.4, "ballistic_conductance_1e15_S_m2": {"(001)": 0.903, "(110)": 0.888, "(111)": 0.928}}, "r²SCAN with spin–orbit coupling": {"rho_lambda_1e-16_ohm_m2": 8.39, "mean_speed_1e5_m_s": 15.3, "ballistic_conductance_1e15_S_m2": {"(001)": 0.897, "(110)": 0.881, "(111)": 0.917}}}, "at_0_K": {"Hall_coefficient_1e-10_m3_C": {"r²SCAN": {"equal_mean_free_paths": 0.426, "equal_relaxation_times": 0.143}}, "largest_change_of_a_component_with_finer_meshes_and_sheets_in_r²SCAN": {"equal_mean_free_paths": {"1e-10_m3_C": 0.001, "percent_of_the_largest_component": 0.1}, "equal_relaxation_times": {"1e-10_m3_C": 0.0, "percent_of_the_largest_component": 0.3}}}, "copper_calculated_likewise": {"Hall_coefficient_at_295_K_1e-10_m3_C": {"with_the_phonons'_scattering": {"r²SCAN": -0.399, "PBEsol": -0.389, "RPBE": -0.477}, "equal_mean_free_paths": {"r²SCAN": -0.357, "PBEsol": -0.358, "LAK": -0.35, "HSE06": -0.375}, "equal_relaxation_times": {"r²SCAN": -0.452, "PBEsol": -0.453, "LAK": -0.444, "HSE06": -0.472}}, "transverse_magnetoresistance_at_100_T_nm_percent": {"r²SCAN": 0.027, "PBEsol": 0.027, "LAK": 0.027, "HSE06": 0.028}}, "structure_in_r²SCAN": {"conventional_cell": {"lengths_A": [3.1486, 3.1486, 3.1486], "angles_deg": [90.0, 90.0, 90.0]}, "primitive_vectors_A": [[3.1486, 0.0, 0.0], [0.0, 3.1486, 0.0], [0.0, 0.0, 3.1486]], "fractional_sites": [["Au", 0.0, 0.0, 0.0], ["Zn", 0.5, 0.5, 0.5]]}, "notes_on_the_results": {"doubts": ["Its lattice has imaginary harmonic phonons at 295 K in PBEsol and RPBE, of up to 1.2i meV. Whether the real crystal keeps this structure wasn't calculated."]}, "run_times": ["r²SCAN relaxation of the crystal, with a search for lower electronic states, in our DFT code (2 atoms): 28 s on 32 vCPUs (Intel Xeon).", "r²SCAN Fermi sheets at 295 K, with their orbits in a magnetic field, in our DFT code (2 atoms): 36 s on 16 vCPUs (Intel Xeon).", "r²SCAN Fermi sheets at 0 K, with their orbits in a magnetic field, in our DFT code, 2 runs (2 atoms): 15 to 17 s each on 16 vCPUs (Intel Xeon).", "PBEsol Fermi sheets at 295 K, with their orbits in a magnetic field, in our DFT code (2 atoms): 19 s on 16 vCPUs (AMD EPYC).", "LAK Fermi sheets at 295 K, with their orbits in a magnetic field, in our DFT code (2 atoms): 23 s on 16 vCPUs (AMD EPYC).", "HSE06 Fermi sheets at 295 K, with their orbits in a magnetic field, in our DFT code (2 atoms): 39 s on 16 vCPUs (Intel Xeon).", "r²SCAN with spin–orbit coupling Fermi sheets at 295 K, with their orbits in a magnetic field, in our DFT code (2 atoms): 70 s on 16 vCPUs (Intel Xeon).", "r²SCAN phonons and their Hall coefficient, in our DFT code (2 atoms): 375 s on 32 vCPUs (AMD EPYC).", "PBEsol relaxation of the crystal, with a search for lower electronic states, in our DFT code (2 atoms): 14 s on 32 vCPUs (AMD EPYC).", "PBEsol phonons and their Hall coefficient, in our DFT code (2 atoms): 665 s on 32 vCPUs (Intel Xeon).", "RPBE relaxation of the crystal, with a search for lower electronic states, in our DFT code (2 atoms): 22 s on 32 vCPUs (Intel Xeon).", "RPBE phonons and their Hall coefficient, in our DFT code (2 atoms): 351 s on 32 vCPUs (AMD EPYC 9755)."]}